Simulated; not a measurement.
{"formula": "Sr3MgP", "space_group": "Pm-3m", "property": "relaxed structure and formation energy", "method": {"name": "r²SCAN+rVV10", "program": "dft"}, "notes": ["A learned potential took the relaxation's first steps, and DFT finished it. No distortion of lower symmetry was looked for, except any that an order of spins or orbitals brings, so the crystal may be unstable against one.", "The hull is built from a list of measured and predicted phases of these elements, in the same method. Most of those were relaxed by a learned potential and then loosely by DFT, which in a few left the potential's cell as it was.", "Our list of phases has no other structure of this formula, so none was compared.", "Its gap is called direct or indirect in the zone of the magnetic cell, which is twice as large as the crystal's primitive cell and folds its bands.", "r²SCAN+rVV10 can choose the wrong magnetic order, or give one to a crystal that really has none."], "caution": "Some of these results are doubtful; see the notes after them.", "structure": {"cell": {"a": 5.899}, "sites": [["Sr", "3c", 0, 0.5, 0.5], ["Mg", "1a", 0, 0, 0], ["P", "1b", 0.5, 0.5, 0.5]], "relaxed_in": "r²SCAN+rVV10", "before_relaxation": {"source": "a calculated one from the Alexandria database", "space_group": "Pm-3m", "cell": {"a": 5.918}, "sites": [["Sr", "3c", 0, 0.5, 0.5], ["Mg", "1a", 0, 0, 0], ["P", "1b", 0.5, 0.5, 0.5]]}}, "values": {"formation_energy_eV_per_atom": -0.578, "energy_above_hull_meV_per_atom": 105, "cohesive_energy_eV_per_atom": 2.82, "band_gap_eV": 0.47, "gap_is_direct": false, "least_direct_gap_eV": 0.56, "density_g_per_cm3": 2.57, "volume_Å3_per_atom": 41.05, "magnetic_order": "antiferromagnetic", "kind_of_order_is_decided_in_this_method": true, "net_moment_μB_per_formula_unit": 0.0, "dimensions_of_bonding": 3, "is_polar": false, "nearest_neighbours_Å": {"Sr–P": 2.95, "Sr–Mg": 4.17}, "neighbours": {"Sr": "2 P at 2.95 Å (180° apart), 8 Sr at 4.17 Å and 4 Mg at 4.17 Å", "Mg": "12 Sr at 4.17 Å [cuboctahedron]", "P": "6 Sr at 2.95 Å [PSr₆ octahedron]"}, "lowest_mixture_of_other_formulas": [{"formula": "Sr5P3", "space_group": "P6_3/mcm", "share_of_atoms": 0.533, "formation_energy_eV_per_atom": -1.217, "structure_is_by_analogy": true}, {"formula": "SrMg2", "space_group": "P6_3/mmc", "share_of_atoms": 0.3, "formation_energy_eV_per_atom": -0.115, "structure_is_from": "the Materials Project"}, {"formula": "Sr", "share_of_atoms": 0.167}], "energy_above_that_mixture_meV_per_atom": 105}, "notes_on_the_results": {"notes": ["The formation energy is relative to fcc Sr (ferromagnetic in r²SCAN+rVV10, unlike the real metal; the moments lower that metal by about 8 meV per Sr atom), hcp Mg and black P (measured enthalpies usually start from red P or else from white P, which lies higher).", "In r²SCAN+rVV10, a gap as narrow as this crystal's is often half the real one, or less."], "on_the_method": {"known_error": "On compounds with a large volume per atom in our tests, it missed measured formation enthalpies by 0.06 eV per atom and volumes by 1.7% on average. Its competing phases and elements may have used any of our builds. Put on one zero, their energies agreed within 0.13 meV per atom in nine of ten, but about one magnetic run in fifty ended in another state."}}, "run_times": {"relaxation_and_ground_state": ["The learned potential PET-MAD, first guess at the structure, which DFT may not use (5 atoms): 14 s on 4 vCPUs (Intel Xeon).", "r²SCAN+rVV10 single point, 5 runs: from 5 s (5 atoms, 256 k-points, light settings) to 11 s (10 atoms, 128 k-points, spin-polarised, light settings) on 4 vCPUs (AMD EPYC), summing to 38 s.", "r²SCAN+rVV10 single point, 2 runs (10 atoms, 128 k-points, spin-polarised, light settings): 6 to 10 s each on 16 vCPUs (AMD EPYC).", "r²SCAN+rVV10 relaxation, 5 runs: from 6 s (5 atoms, 500 k-points, 3 steps) to 12 s (5 atoms, 500 k-points, spin-polarised, 4 steps) on 16 vCPUs (AMD EPYC), summing to 44 s.", "r²SCAN+rVV10 single point with band energies, 2 runs (10 atoms, 5×5×5 k-mesh, spin-polarised): 9 s (bands at 33 k-points) and 9 s (bands at 17 k-points) on 16 vCPUs (AMD EPYC).", "Together these used 24 vCPU-minutes."]}}